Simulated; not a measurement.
{"property": "segregation of a dopant, solute or vacancy to a planar fault", "host": "Ru", "host_structure": "hcp", "fault": "I1 stacking fault on (0 0 0 1)", "guest": "Ga on a site of Ru", "series": ["Guests on sites of Ru at the I1 stacking fault on (0 0 0 1) in hcp Ru"], "definition": "A segregation energy is that of the cell with the guest at a site, less that with it at the reference, 10.7 Å from the fault's middle. A negative one means that the fault binds the guest.", "method": "r²SCAN, with plane waves and PAW, in a fixed periodic cell of 132 sites, in which the faults lie 23 Å apart and the guest 9.4 Å from its images. The learned potential PET-MAD, which knows no charge, relaxed 15 starts, with the guest or its neighbours pushed off each site. r²SCAN relaxed every atom, from each ideal site, keeping each start's symmetry. The plane waves faded out smoothly about a cutoff of 450 eV, with Gaussian smearing of 0.2 eV, and energies are taken to zero width. It was relaxed on 4×4×1 k-points, and its energy is on 7×7×2. The DFT code's search for lower electronic states ran on each final structure, on the coarser mesh, and included magnetic ones. PBEsol and RPBE repeated the main sites as single points on r²SCAN's structures, at 360 and 360 eV. The structures were scaled by 0.996 for PBEsol and 1.011 for RPBE, which brings the pure host to that functional's own volume. There is no spin–orbit coupling, and no vibration or temperature. Neighbours are listed out to 3.22 Å, or to 1.22 times the nearest one's distance if that is more.", "known_errors": "No segregation energy has been checked directly. The changes that they imply in an intrinsic fault's energy missed their check against four measured alloys of Cu and Ag, with 5 to 10% of solute: all fell, as measured, but the median error was 75% (8 mJ/m²), and the three of Cu fell too far. Wider or longer cells, or denser k-meshes, moved the energies of ten substitutional solutes in nonmagnetic elemental metals by 0.005 eV (5%) on average, and at most by 0.02. Larger cells weren't tried in compounds. A search with three times the starts and no symmetry changed one of 13 cases drawn at random, none of them an interstitial, by over 0.01 eV. That was Ni in TiN, by 0.06, which can leave its site in several directions. A metal's expansion is an estimate, corrected by the finer mesh's stress and a guessed stiffness, and can differ by 0.05 Å from its relaxed structure's.", "doubts": ["Some of these results are doubtful; see the notes after them."], "segregation_energy_on_the_site_nearest_the_fault's_middle_eV": {"r2SCAN": -0.31, "PBEsol": -0.305, "RPBE": -0.3}, "agreement": "The methods agree on the sign. They span 0.01, or 3% of their mean size.", "sites": [{"height_ang": 0.0, "segregation_energy_eV": {"r2SCAN": -0.31, "PBEsol": -0.305, "RPBE": -0.3}, "r2SCAN": {"without_the_guest": {"stacking": "cubic", "neighbours_ang": "6 Ru at 2.673, 6 Ru at 2.704", "bader_charge_e": -0.01}, "neighbours_ang": "6 Ru at 2.685, 6 Ru at 2.764", "move_off_the_site_ang": 0.0, "bader_charge_e": 0.41, "segregation_on_the_coarser_mesh_eV": -0.309}}, {"height_ang": -2.17, "segregation_energy_eV": {"r2SCAN": -0.262, "PBEsol": -0.255, "RPBE": -0.246}, "r2SCAN": {"without_the_guest": {"stacking": "hexagonal", "neighbours_ang": "3 Ru at 2.622, 3 Ru at 2.673, 6 Ru at 2.704", "bader_charge_e": 0.0}, "neighbours_ang": "5 Ru at 2.695, 1 Ru at 2.699, 6 Ru at 2.721", "move_off_the_site_ang": 0.06, "bader_charge_e": 0.42, "segregation_on_the_coarser_mesh_eV": -0.269}}, {"height_ang": -4.28, "segregation_energy_eV": {"r2SCAN": 0.102}, "r2SCAN": {"without_the_guest": {"stacking": "hexagonal", "neighbours_ang": "3 Ru at 2.622, 3 Ru at 2.643, 6 Ru at 2.704", "bader_charge_e": 0.01}, "neighbours_ang": "6 Ru at 2.662, 6 Ru at 2.720", "move_off_the_site_ang": 0.02, "bader_charge_e": 0.45, "segregation_on_the_coarser_mesh_eV": 0.085}}, {"height_ang": -8.55, "segregation_energy_eV": {"r2SCAN": -0.053}, "r2SCAN": {"without_the_guest": {"stacking": "hexagonal", "neighbours_ang": "3 Ru at 2.641, 3 Ru at 2.649, 6 Ru at 2.704", "bader_charge_e": 0.0}, "neighbours_ang": "3 Ru at 2.672, 3 Ru at 2.675, 6 Ru at 2.724", "move_off_the_site_ang": 0.01, "bader_charge_e": 0.43, "segregation_on_the_coarser_mesh_eV": -0.083}}, {"height_ang": -10.68, "role": "the reference", "stands_at_eV": 0.0, "r2SCAN": {"without_the_guest": {"stacking": "hexagonal", "neighbours_ang": "6 Ru at 2.640, 6 Ru at 2.704", "bader_charge_e": 0.0}, "neighbours_ang": "1 Ru at 2.662, 4 Ru at 2.671, 1 Ru at 2.676, 6 Ru at 2.723", "move_off_the_site_ang": 0.01, "bader_charge_e": 0.44}}], "change_in_the_fault's_energy_for_each_percent_of_those_sites_mJ_per_m2": {"about": "It's an estimate for dilute guests spread at random, with no segregation. One part sums the energies on the 5 atomic planes of Ru nearest the fault, and is uncertain by about 6.7, from the reference alone. The other is from the fault's own stress, as each per cent changes the lattice by +0.021%, taken as alike along all axes.", "r2SCAN": -15.7, "its_parts": {"from_the_sites": -16.0, "from_the_lattice": 0.3}}, "relaxation_volume_at_the_reference_from_the_cell's_pressure_r2SCAN_ang3": 0.9, "clean_fault_r2SCAN": {"energy_mJ_per_m2": 353, "expansion_along_the_normal_ang": 0.04, "volume_for_each_site_ang3": 13.52}, "perfect_crystal_r2SCAN": {"space_group": "P6_3/mmc (194)", "unstrained_cell_to_which_the_indices_refer": {"a_ang": 2.704, "b_ang": 2.704, "c_ang": 4.263, "alpha": 90.0, "beta": 90.0, "gamma": 120.0}, "bulk_modulus_at_fixed_shape_and_sites_GPa": 338}, "structures_r2SCAN": {"about": "The atoms are those nearest the guest, in Å from it, with z along the fault's normal.", "cell_ang": [[8.113, -4.684, 0.0], [0.0, 9.368, 0.0], [-1.352, 0.781, 23.483]], "at_a_height_of_0.0_ang": ["Ga 0.000 0.000 0.000", "Ru 0.005 1.560 -2.185", "Ru 1.348 0.784 2.185", "Ru -1.348 -0.784 -2.185", "Ru -0.005 -1.560 2.185", "Ru -1.354 0.782 2.186", "Ru 1.354 -0.782 -2.186", "Ru 2.763 0.001 0.002", "Ru 1.380 -2.394 0.002", "Ru -2.763 -0.001 -0.002", "Ru -1.380 2.394 -0.002", "Ru 1.383 2.396 0.000", "Ru -1.383 -2.396 0.000", "Ru 2.696 -1.556 2.165", "Ru -2.696 1.556 -2.165", "Ru -0.003 3.121 2.165", "Ru 2.704 1.558 -2.165", "Ru -2.704 -1.558 2.165", "Ru 0.003 -3.121 -2.165", "Ru 0.006 -0.004 -4.274", "Ru -0.006 0.004 4.274", "Ru 1.346 -3.900 2.177", "Ru -1.346 3.900 -2.177", "Ru 2.710 -3.124 -2.175", "Ru 4.060 -0.785 -2.175", "Ru -4.060 0.785 2.175", "Ru -2.710 3.124 2.175", "Ru -4.056 -2.342 0.000", "Ru 0.000 4.684 0.000", "Ru -4.056 2.342 0.000"], "at_the_reference": ["Ga 0.000 0.000 0.000", "Ru -1.349 0.779 2.158", "Ru 1.359 0.781 2.160", "Ru 0.003 -1.568 2.160", "Ru 1.347 0.786 -2.169", "Ru -0.007 -1.560 -2.169", "Ru -1.357 0.784 -2.169", "Ru 2.721 -0.008 -0.005", "Ru 1.367 -2.352 -0.005", "Ru 1.352 2.363 -0.005", "Ru -1.371 -2.353 -0.005", "Ru -2.724 -0.009 -0.007", "Ru -1.354 2.363 -0.007", "Ru -2.699 -1.565 2.123", "Ru 0.005 3.120 2.123", "Ru 2.698 -1.557 -2.132", "Ru 2.710 -1.564 2.123", "Ru -2.708 -1.559 -2.133", "Ru -0.004 3.125 -2.133", "Ru 0.004 -0.002 4.250", "Ru -0.009 0.005 -4.253", "Ru -4.051 0.780 2.126", "Ru -2.701 3.119 2.126", "Ru 4.052 0.785 -2.137", "Ru 1.346 -3.901 -2.137", "Ru 1.356 -3.907 2.128", "Ru -2.712 3.127 -2.138", "Ru 4.053 2.341 -0.006", "Ru -0.001 -4.681 -0.006", "Ru -4.055 2.341 -0.005"]}, "notes_on_the_results": {"doubts": ["The two farthest sites differ by 0.053 eV, or 17% of the largest energy near the fault, so the reference is that uncertain."]}, "run_times": ["r²SCAN relaxation of the perfect crystal, in the DFT code (2 atoms): 19 s on 8 vCPUs (AMD EPYC).", "r²SCAN relaxation of a fault, with single points of it and of the perfect crystal, in the DFT code (11 atoms): 214 s on 16 vCPUs (AMD EPYC).", "a search of a guest's sites and forms on the learned potential PET-MAD (132 atoms): 40 s on 16 vCPUs (Intel Xeon).", "r²SCAN runs of the wide cell without a guest, in the DFT code, 2 runs (132 atoms): 104 to 324 s each on 16 vCPUs (AMD EPYC).", "r²SCAN relaxation and single point of a guest at one site, in the DFT code, 5 runs (132 atoms): 1,288 to 1,933 s each on 16 vCPUs (AMD EPYC).", "PBEsol search for the perfect crystal's volume, in the DFT code (2 atoms): 7 s on 8 vCPUs (AMD EPYC).", "PBEsol single points on r²SCAN's structures, in the DFT code, 3 runs (132 atoms): 292 to 403 s each on 16 vCPUs (AMD EPYC).", "RPBE search for the perfect crystal's volume, in the DFT code (2 atoms): 9 s on 8 vCPUs (AMD EPYC).", "RPBE single points on r²SCAN's structures, in the DFT code, 3 runs (132 atoms): 330 to 431 s each on 16 vCPUs (AMD EPYC)."]}